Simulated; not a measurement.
{"series": "Mg on C's site in different crystals", "what_changes": "the host, in order of its band gap", "about": "These values are gathered from the members' own records, and the series may have further members that aren't given here. A pair of members is compared in the methods that have both. The methods disagree on it if two put it in opposite orders, each by more than any stated margin, and it's otherwise too close to tell if one is within that margin. Signs are counted likewise. A percentage is null where the mean size is within the margin. Agreement between methods doesn't show that they're right.", "quantities": [{"quantity": "the donor level, at which it stops being positive, in eV below the conduction-band bottom", "methods_and_checks": ["Each member is one guest atom in a supercell at one k-point, corrected for the cell's size, and usually by a larger cell in r²SCAN, which in narrow gaps has four. With VASP its structures were searched for in PBEsol and relaxed in r²SCAN, with rVV10 where that is named. The hybrids HSE06 and DD-RSH-CAM, in our DFT code, start mainly from those and from each other's, and r²SCAN's levels are set against HSE06's band edges, so the three aren't independent. Spin–orbit coupling is left out. Where an element has several sites, members may be on different ones. A value that isn't settled is left out, and the members' own records have further doubts. On 104 measured levels r²SCAN was 14% of the gap off on average, which passed our mark. It missed on 3d metals on a site and in Ge. On 105 measured levels HSE06 was 13% of the gap off on average, which passed our mark. It missed on 3d metals on a site, on interstitials and in Ge. On 98 measured levels DD-RSH-CAM was 16% of the gap off on average, which passed our mark. It missed on 3d metals on a site, on interstitials, in Ge, on single acceptors, on interstitial hydrogen and on 3d metals. The tests of the method as it's run here weren't blind: the calculation, and our rules for which values count, were refined after results on those cases had been seen, though nothing was fitted to them. In earlier blind tests against measurement, all three passed our mark on hydrogen and missed it on single donors, and r²SCAN passed it on 3d metals and missed it on single acceptors. A level in the gap is never negative, so the tally of signs says nothing here."], "members": [{"member": "SiC (F-43m)", "r²SCAN": 0.28, "HSE06": 0.4, "DD-RSH-CAM": 0.46}, {"member": "SiC (P6_3mc)", "note": "It is (+2/0) in each method.", "r²SCAN": 1.2, "HSE06": 1.3, "DD-RSH-CAM": 1.38}, {"member": "C (Fd-3m)", "r²SCAN": 3.82, "HSE06": 3.93, "DD-RSH-CAM": 4.0}], "agreement": {"margin": 0.05, "all methods": {"on_each_member's_sign": {"agree": 3, "disagree": 0}, "on_each_pair's_order": {"agree": 3, "disagree": 0}}, "HSE06 against r²SCAN": {"on_each_member's_sign": {"agree": 3, "disagree": 0}, "on_each_pair's_order": {"agree": 3, "disagree": 0}, "mean_difference": 0.11, "mean_absolute_difference_as_percent_of_the_mean_size": 6.2, "mean_absolute_difference_in_changes_between_members_as_percent_of_their_mean_size": 0.6}, "DD-RSH-CAM against r²SCAN": {"on_each_member's_sign": {"agree": 3, "disagree": 0}, "on_each_pair's_order": {"agree": 3, "disagree": 0}, "mean_difference": 0.18, "mean_absolute_difference_as_percent_of_the_mean_size": 10.2, "mean_absolute_difference_in_changes_between_members_as_percent_of_their_mean_size": 0.0}}}, {"quantity": "formation energy from the elements at 0 K, with the Fermi level in mid-gap, in eV", "methods_and_checks": ["The guest comes from its element at 0 K, and any atom that it replaces returns to its own, so no compound limits their chemical potentials. The Fermi level is in the middle of HSE06's gap, and each method has its own lowest charge there. The elements have r²SCAN's structures and magnetic orders in each method, but for weak moments and moves worth under 0.05 eV, and any change that r²SCAN found in a larger supercell is added in each. Unless it's noted otherwise, the r²SCAN and rev-vdW-DF2 values are VASP's, shifted by our DFT code's difference from it on single points in r²SCAN. The HSE06 value comes from the same code and supercells as its levels, with no dispersion forces. The rev-vdW-DF2 value comes from single points in VASP on r²SCAN's structures and spins, at each charge within 0.5 eV of the lowest in r²SCAN. HSE06's and rev-vdW-DF2's formation energies haven't been checked against measurements."], "members": [{"member": "SiC (P6_3mc)", "r²SCAN": 8.51, "HSE06": 8.68, "rev-vdW-DF2": 8.45}, {"member": "C (Fd-3m)", "r²SCAN": 10.88, "HSE06": 11.15, "rev-vdW-DF2": 10.76}], "agreement": {"margin": 0.1, "all methods": {"on_each_member's_sign": {"agree": 2, "disagree": 0}, "on_each_pair's_order": {"agree": 1, "disagree": 0}}, "HSE06 against r²SCAN": {"on_each_member's_sign": {"agree": 2, "disagree": 0}, "on_each_pair's_order": {"agree": 1, "disagree": 0}, "mean_difference": 0.22, "mean_absolute_difference_as_percent_of_the_mean_size": 2.3, "mean_absolute_difference_in_changes_between_members_as_percent_of_their_mean_size": 4.2}, "rev-vdW-DF2 against r²SCAN": {"on_each_member's_sign": {"agree": 2, "disagree": 0}, "on_each_pair's_order": {"agree": 1, "disagree": 0}, "mean_difference": -0.09, "mean_absolute_difference_as_percent_of_the_mean_size": 0.9, "mean_absolute_difference_in_changes_between_members_as_percent_of_their_mean_size": 2.5}}}]}